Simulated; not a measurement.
{"formula": "La5NiRe3O16", "space_group": "P-1", "property": "magnetic ground state among collinear orders", "method": {"name": "r²SCAN+U (U = 2.4 eV on Ni)", "program": "dft", "known_error": "On oxides and halides with a U in our tests, it told rightly whether a magnet has a net moment or is an antiferromagnet in 158 of 184, missed measured ordered moments by 0.3 μB on average, and gave an order to 10 of 11 that really have none. Its competing phases and elements may have used one too. Put on one zero, their energies agreed within 0.13 meV per atom in nine of ten, but about one magnetic run in fifty ended in another state."}, "notes": ["The moments are spins alone, and a site's is that within a sphere whose radius is about 0.4 of its atom's shortest bond. That holds only a third to three quarters of a 4d or 5d ion's spin.", "A label such as Re1 counts that element's sites, in the structure's order.", "The values with spin–orbit coupling rest on a further run, with no atom moved and the spins started along c. All the others leave it out.", "The magnetic orders were compared without spin–orbit coupling, which is strong on Re, and can change which is lowest."], "caution": "Some of these results are doubtful; see the notes after them.", "values": {"magnetic_order": "ferrimagnetic", "kind_of_order_is_decided_in_this_method": true, "net_moment_μB_per_formula_unit": 0.0, "site_moments_μB": {"Ni": 1.69, "Re1": -0.82, "O1": -0.05, "O5": -0.05}, "with_spin_orbit": {"sizes_of_spin_moments_μB": {"Ni": 1.69, "Re": {"from": 0.0, "to": 0.8}}, "net_spin_moment_μB_per_formula_unit": 0.06}, "without_it_on_the_same_k_points": {"sizes_of_spin_moments_μB": {"Ni": 1.69, "Re": {"from": 0.0, "to": 0.82}}, "net_spin_moment_μB_per_formula_unit": 0.0}, "list_of_orders": [{"order": "spins opposed in all of the Ni–Re1 pairs at 3.95 Å, all at 4.01 Å and all of the Ni–Ni pairs at 10.17 Å", "energy_meV_per_magnetic_atom": -11.1}, {"order": "the ground state's order (spins opposed in all of the Ni–Re1 pairs at 3.95 Å, all at 4.01 Å and none of the Ni–Ni pairs at 10.17 Å)", "energy_meV_per_magnetic_atom": -11.0}, {"order": "spins opposed in all of the Ni–Re1 pairs at 3.95 Å, none at 4.01 Å and all of the Ni–Ni pairs at 10.17 Å", "energy_meV_per_magnetic_atom": -8.8}, {"order": "parallel spins", "energy_meV_per_magnetic_atom": 0}]}, "structure": {"cell": {"a": 5.635, "b": 5.637, "c": 10.166, "alpha": 93.51, "beta": 93.25, "gamma": 90.83}, "sites": [["La", "1a", 0, 0, 0], ["La", "2i", 0.033, 0.5051, 0.7032], ["La", "2i", 0.4868, 0.9745, 0.3038], ["Ni", "1h", 0.5, 0.5, 0.5], ["Re", "1b", 0, 0, 0.5], ["Re", "2i", 0.444, 0.4436, 0.1048], ["O", "2i", 0.0696, 0.0725, 0.6851], ["O", "2i", 0.1846, 0.286, 0.4663], ["O", "2i", 0.2251, 0.2208, 0.1752], ["O", "2i", 0.2285, 0.6953, 0.134], ["O", "2i", 0.3012, 0.8073, 0.4987], ["O", "2i", 0.2973, 0.7641, 0.8654], ["O", "2i", 0.3104, 0.3046, 0.9348], ["O", "2i", 0.4571, 0.4559, 0.6986]], "relaxed_in": "r²SCAN+U (U = 2.4 eV on Ni)", "starting_structure": "a measured one from the Crystallography Open Database"}, "ground_state": {"method": "r²SCAN+U", "program": "dft", "energy_above_hull_meV_per_atom": 16}, "notes_on_the_results": {"notes": ["By their coarse meshes of k-points, the list's energies can be several meV off.", "Spins are opposed in all of the Ni–Re1 pairs at 3.96 Å and in all at 4.01 Å. The pairs that O bridges at over 140° are Ni–O–Re at 3.96 Å (150°) and 4.01 Å (156°), all opposed.", "No state is clearly lower than this one, of those found from 13 collinear starts. The list's distances and energies, per magnetic atom, are from rougher runs with fewer k-points, on the structure relaxed from parallel spins. With the two compared states relaxed and with the full k-points, this state lies 14.7 meV per magnetic atom below parallel spins. The list leaves out further states, from −8.6 up. The atoms that count as magnetic here are all of the Ni and 1/3 of the Re.", "The electrons with a U may settle in several states, and this is the lowest that a search found in this cell.", "The crystal has moments on Re, which has no U, and in our tests on such compounds the gap in r²SCAN+U was typically a third of HSE06's."]}}